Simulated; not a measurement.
{"formula": "Cd2BeO3", "space_group": "Cmc2_1", "property": "point defect", "of": {"defect": "Y on Cd's site"}, "method": {"name": "r²SCAN supercell at one k-point, searched from several starting structures in PBEsol, corrected for its size, and set against HSE06's band edges", "program": "VASP 6.6.1, with our DFT code for the band edges and the permittivity, and pydefect 0.10.1 for the correction"}, "notes": ["Charges from +1 to −1 were calculated, in a supercell of 72 atoms whose images lie 9.9 Å apart. There, at one mean-value k-point, away from Γ, VASP relaxed ten defect structures with PBEsol, and then, with r²SCAN, the best at each charge that the defect held. A relaxation stops, often at its first step in the second functional, once it is predicted to gain under 4 meV more in the first or 8 meV in the second, and that gain is counted. One that runs out of steps may have up to 50 meV left. The size correction (after Kumagai and Oba) uses a static permittivity of 9.6 to 14.1 by axis.", "Only the nearest neighbours are listed, so longer bonds may be left out.", "The remaining notes are on the crystal's structure and ground state.", "The gap of an oxide of Zn, Cd, In or tetravalent Sn in r²SCAN is often half the real one."], "caution": "Some of these results are doubtful; see the notes after them.", "values": {"host_band_gap_eV": 2.15, "stable_charges": [1, 0], "further_charges_may_be_stable": true, "transition_levels": [{"charges": "+1/0", "above_valence_band_eV": 2.12, "below_conduction_band_eV": 0.03, "kind": "shallow donor"}], "formation_energy_with_fermi_level_at_valence_band_top_eV": {"+1": -1.93, "0": 0.19}, "formation_energy_with_fermi_level_in_mid_gap_eV": -0.85, "growth_for_these_energies": {"favours_the_defect": "most", "chemical_potentials_from_elements_at_0_K_eV": {"Y": -5.91, "Cd": 0.0}, "in_equilibrium_with": ["the phases into which the crystal would decompose, in its place", "elemental Cd", "solid CdO from the Materials Project", "solid Y₂O₃ from the Materials Project"]}}, "structure": {"cell": {"a": 10.066, "b": 5.78, "c": 4.972}, "sites": [["Cd", "8b", 0.1554, 0.186, 0], ["Be", "4a", 0, 0.3484, 0.4795], ["O", "4a", 0, 0.4127, 0.1562], ["O", "8b", 0.1367, 0.1936, 0.5453]], "relaxed_in": "r²SCAN", "starting_structure": "a calculated one from the Alexandria database"}, "ground_state": {"method": "r²SCAN", "program": "our DFT code", "energy_above_hull_meV_per_atom": 82, "magnetic_order": "none"}, "notes_on_the_results": {"notes": ["Aligned by the mean electrostatic potential, HSE06's valence-band top lies 0.73 eV below r²SCAN's, and its conduction-band bottom 0.23 eV above r²SCAN's, whose gap is 1.19 eV with the supercell's settings. Unless it is said below, a deep level stays put while those edges move, so its depth changes by that edge's shift.", "The level (+1/0) is shallow: no deeper state of its electron was found by a search that began in PBEsol, and a hydrogen-like model with a calculated band mass of 0.26 free-electron masses binds it by roughly 0.03 eV.", "At a charge of +1, it has 5 O at 2.17 to 2.42 Å, where Cd had 4 O at 2.18 to 2.27 Å.", "These energies put the crystal 82 meV per atom above its competing phases of other formulas, so it is taken as level with them, which narrows the chemical potentials' range or fixes them.", "At a charge of −1 the extra electrons spread widely from each of the search's usual starting structures that settled in PBEsol, whose conduction band lies too low. So four distorted starting structures were relaxed again at a k-point where that band lies 1.07 eV higher. None gave a settled structure with those electrons localised in the gap. A DX centre isn't ruled out.", "O₂ is taken as no richer than at 1000 K and 1 bar, and all else is at 0 K. With the Fermi level less than 1.93 eV above the valence-band top its energy is below zero, so it would form until it had pushed the Fermi level back. No growth is in equilibrium with so unstable a crystal. Its own atoms' chemical potentials are on average 0.08 eV higher than those that are used, and one element's may be many times that, which would shift the formation energies, but not the levels."], "on_the_method": {"known_error": "Twenty donors' levels were 0.15 eV from measured ones on average, but the seven deeper than 0.1 eV were 0.4 off and the worst 1.4; formation energies were 0.5 eV off for Schottky and Frenkel pairs, nearly all in halides, and a like calculation of neutral oxygen vacancies was 0.8 eV off."}}, "run_times": {"this_property": ["Our DFT code, r²SCAN single point (12 atoms, 72 k-points): 12 s on 4 vCPUs (Intel Xeon Platinum 8259CL).", "Our DFT code, HSE06 single point with band energies (12 atoms, 150 k-points, bands at 3 k-points): 47 s on 16 vCPUs (AMD EPYC).", "Our DFT code, r²SCAN single point with band energies (12 atoms, 150 k-points, bands at 4 k-points): 7 s on 4 vCPUs (AMD EPYC 9R45).", "Our DFT code, r²SCAN DFPT Γ-point phonons, permittivity and Born charges with their ground state (12 atoms, 160 k-points, further k-points of its own for the field's response): 1.7 min on 16 vCPUs (AMD EPYC).", "pydefect, finite-size charge corrections, 9 runs: 3 to 5 s each on 4 vCPUs (Intel Xeon), summing to 35 s.", "Its runs, timed or not, include those on the perfect crystal, and any on an element, but not those behind its hull of competing phases."]}}